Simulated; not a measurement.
{"formula": "Ba2IrPd3Sn4", "space_group": "P-4m2", "property": "optical response and colour of a metal", "method": {"name": "r²SCAN", "program": "dft", "known_error": "In our tests on 21 metals, its reflectance near 633 nm missed the measured one by 4 percentage points in the median, but by 19 to 28 in copper, TiN and AuAl₂, and in an earlier test by 38 in VN."}, "notes": ["The spectrum is that of independent particles, without local fields or spin–orbit coupling. The free electrons' damping isn't calculated, but taken as 0.1 eV. The transitions between bands are smeared by 0.1 eV, and their lifetimes, which would smooth peaks and dips, are left out.", "A reflectance is a flat surface's at normal incidence, and the colour is that of its mirror reflection in daylight. They and ε are means over polarisations. The film is free-standing and has that mean ε, and the sunlight is AM1.5G. The sphere is far smaller than the wavelength, and a value for a range is a mean over photon energy.", "The lowest plasmon is taken as the first energy at which ε₁ rises through zero with an ε₂ under 2, or under 5 if that zero is sharp. The strongest peak of energy loss can lie far higher. Over 8 eV ε₁ often grazes zero, so the plasmon can be many eV wide, and another zero could have counted. Its energy hasn't been tested against measurement."], "values": {"unscreened_plasma_energy_of_free_electrons_eV": 4.14, "least_unscreened_plasma_energy_over_polarisations_eV": 2.45, "polarisation_of_plasmon_and_onset": "across c", "lowest_plasmon_eV": 11.58, "interband_onset_eV": null, "reflectance_percent": {"450 nm": 40, "550 nm": 58, "633 nm": 60, "650 nm": 61}, "permittivity_at_633_nm": {"ε1": -7.0, "ε2": 12}, "interband_ε2": {"0.5 eV": 55, "0.75 eV": 51, "1 eV": 33, "1.25 eV": 27, "1.5 eV": 19, "2 eV": 11, "3 eV": 5.8, "5 eV": 6.9}, "plasmonic_quality_−ε1/ε2_at_633_nm": 0.6, "colour_CIELAB": {"L*": 80, "a*": -5, "b*": 16, "C*": 16}, "sunlight_absorbed_by_an_opaque_piece_percent": 38, "daylight_through_a_10_nm_film_percent": 40, "width_of_hyperbolic_range_eV": 0.0, "absorption_of_a_small_sphere_in_water_um2_per_um3": {"400 to 700 nm": 31, "700 to 1350 nm": 5.5}, "mean_interband_ε2_from_800_to_2500_nm": 36}, "structure": {"cell": {"a": 4.677, "c": 11.06}, "sites": [["Ba", "2g", 0, 0.5, 0.2463], ["Ir", "1a", 0, 0, 0], ["Pd", "1b", 0.5, 0.5, 0], ["Pd", "2g", 0, 0.5, 0.6306], ["Sn", "1c", 0.5, 0.5, 0.5], ["Sn", "1d", 0, 0, 0.5], ["Sn", "2g", 0, 0.5, 0.8823]], "relaxed_in": "r²SCAN", "starting_structure": "a calculated one from the Alexandria database"}, "ground_state": {"method": "r²SCAN", "program": "dft", "energy_above_hull_meV_per_atom": 19, "magnetic_order": "none"}, "notes_on_the_results": {"notes": ["The free electrons' plasma energy is 4.14 eV (4.8 across c and 2.4 along c). The plasmon is given for light polarised across c, where the crystal conducts best. That polarisation's ε₁ first rises through zero at 3.45 eV, but with an ε₂ of 5.6 that is too damped to count as a plasmon. The lowest zero that is sharp, or has little loss, is the plasmon at 11.58 eV.", "Up to 8 eV, the mean ε₂ of the transitions between bands has a local peak of 7.0 at 4.8 eV. For light polarised across c, the ε₂ of the transitions between bands is already over 1 at 0.3 eV, the lowest energy that is looked at, so no onset is given. A clear window, in which it stays under 1 just above the plasmon, is looked for only where the plasmon lies under 5 eV.", "At 633 nm, depending on the polarisation, it reflects 62% across c and 57% along c, a contrast of 4 points by the unrounded values.", "The absorption of a small sphere of it in water has no strong, clear peak between 0.5 and 5 eV. The sphere's plasmon needs ε₁ near −3.5 and a small ε₂.", "From 5.22 eV to 6.09 eV, ε₁ is negative for one polarisation and positive for another, and that is the widest of several such stretches. But to count as hyperbolic it has to be larger in size than ε₂ in both, and no such range is 0.05 eV wide. Within that stretch it comes nearest at 5.67 eV, where ε is 0.82 + 5.6i across c and −1.1 + 7.1i along c."]}, "run_times": {"this_property": ["r²SCAN single point with independent-particle optics (10 atoms, 256 k-points, 128-point k-mesh for the optics, 175 bands, k·p interpolation between the k-points): 3.4 min on 4 vCPUs (AMD EPYC)."]}}